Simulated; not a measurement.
{"formula": "Tl3Pu3TiS8", "space_group": "R-3m", "property": "magnetic ground state among collinear orders", "method": {"name": "r²SCAN+rVV10", "program": "dft", "known_error": "On compounds of Ce, Yb and the actinides in our tests, it told rightly whether a magnet has a net moment or is an antiferromagnet in 29 of 41, and gave moments to 30 of 43 that have no magnetic order."}, "notes": ["The moments are spins alone, and a site's is that within a sphere whose radius is about 0.4 of its atom's shortest bond.", "A label such as S1 counts that element's sites, in the structure's order.", "The values with spin–orbit coupling rest on a further run, with no atom moved and the spins started along c. All the others leave it out. A small change in an actinide's spin doesn't show that the coupling matters little.", "A partly filled 5f shell has several states in r²SCAN, and a calculation can end in one that is up to 0.1 eV per atom above the lowest, with another gap and another ranking of the magnetic orders.", "The moments on plutonium are the spins alone, without the orbital moment, which opposes the spin and is usually as large or larger. The real moments on plutonium, and their order, may be quite different, or they may vanish. With five 5f electrons plutonium's real moment is about 1 μB at most, and with six it is zero, so a larger spin here doesn't mean a larger real moment.", "r²SCAN puts the filled 5f levels of plutonium too high and the empty ones too low, so the real gap may be much wider than r²SCAN's.", "With spin–orbit coupling a gap in r²SCAN+rVV10 is usually too narrow, so it needn't be nearer the real one than the gap without."], "caution": "Some of these results are doubtful; see the notes after them.", "values": {"magnetic_order": "antiferromagnetic", "kind_of_order_is_decided_in_this_method": true, "net_moment_μB_per_formula_unit": 0.0, "site_moments_μB": {"Pu": [4.68, -4.68], "Ti": [0.2, -0.2], "S1": [0.06, -0.06], "S2": [0.05, -0.05]}, "with_spin_orbit": {"sizes_of_spin_moments_μB": {"Pu": 4.47, "Ti": 0.18}}, "without_it_on_the_same_k_points": {"sizes_of_spin_moments_μB": {"Pu": 4.68, "Ti": 0.19}}, "list_of_orders": [{"order": "the ground state's order (spins opposed in none of the Pu–Pu pairs at 3.95 Å and all at 7.80 Å)", "energy_meV_per_magnetic_atom": -1.2}, {"order": "parallel spins", "energy_meV_per_magnetic_atom": 0}, {"order": "spins opposed in 1/3 of the Pu–Pu pairs at 3.95 Å and 5/6 at 7.80 Å", "energy_meV_per_magnetic_atom": 11.0}, {"order": "spins opposed in 1/3 of the Pu–Pu pairs at 3.95 Å and 2/3 at 7.80 Å", "energy_meV_per_magnetic_atom": 11.5}]}, "structure": {"cell": {"a": 7.928, "c": 22.257}, "sites": [["Tl", "9d", 0.5, 0, 0.5], ["Pu", "9e", 0.5, 0, 0], ["Ti", "3a", 0, 0, 0], ["S", "6c", 0, 0, 0.2649], ["S", "18h", 0.1504, 0.8496, 0.0628]], "relaxed_in": "r²SCAN+rVV10", "starting_structure": "a calculated one from the Alexandria database"}, "ground_state": {"method": "r²SCAN+rVV10", "program": "dft", "energy_above_hull_meV_per_atom": 41}, "notes_on_the_results": {"notes": ["By their coarse meshes of k-points, the list's energies can be several meV off.", "Spins are parallel out to 6.87 Å, and opposed in all of the Pu–Pu pairs at 7.76 Å and in none at 7.93 Å. The spins form alternating (001) layers, 7.4 Å apart.", "This is the lowest state found from six collinear starts. The list's distances and energies, per Pu, are from rougher runs with fewer k-points, on the structure relaxed from parallel spins. With the two compared states relaxed and with the full k-points, this state lies 1.2 meV per Pu below parallel spins. The list leaves out further states, from +19.9 up."]}}